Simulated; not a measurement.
{"formula": "Ba2Rh6SnAs", "space_group": "R-3", "property": "orbital make-up of the electronic states", "method": {"name": "r²SCAN, with Löwdin's projections of the states", "program": "our DFT code", "known_error": "In our tests on 61 crystals, our DFT code and VASP agreed within 0.05 eV on a centre and 1 point on a share nine times in ten, but another choice of orbitals often changes a share by 10 to 60% of itself, and typically moves a centre by 0.1 eV, or by 0.3 for an early metal's d and 0.7 for a metal's p."}, "notes": ["Our DFT code projects the states on free atoms' orbitals, made orthogonal by Löwdin's method, and our own script averages over energy, so counts and shares are approximate.", "A shell's centre is the mean energy of the middle 80% of its filled states, over all its element's atoms, and its marks are the means around their 10% and 90% points. Its count includes its share of the bonds, so a formally empty shell has one too.", "Energies are from the Fermi level, and states are counted down to −12 eV, or −17 for Ba 5p, Sn 5s, Sn 5p, As 4s and As 4p. A shell may have gaps between its marks, so its centre is a mean and needn't be a level. Weight in a distant band can pull a mark far out, and the centre too.", "Densities of states are of both spins, and are converged to about 5%, except beside narrow peaks and in dips. Those at the Fermi level are averaged over about 0.1 eV, so beside a steep edge they take in its tail.", "The rest of the states lies in shells that aren't named, such as most elements' outer s, or in no orbital, as between the atoms. Most metals' empty p shells aren't projected on, so their neighbours' counts and shares take in part of that weight.", "The empty d shell of Ba is projected on for the shares, and not for the counts.", "The d shell of Ba is wide enough to take in part of the neighbours' states, so its weight at the Fermi level can be too high.", "These states are calculated without spin–orbit coupling, which would split Ba 5p and Sn 5p."], "values": {"filled_shells": {"Ba 5p": {"electrons_per_atom": 6.0, "centre_eV": -13.7, "lower_mark_eV": -14.0, "upper_mark_eV": -12.9}, "Rh 4d": {"electrons_per_atom": 8.4, "centre_eV": -2.51, "lower_mark_eV": -4.5, "upper_mark_eV": -0.7}, "Sn 5s": {"electrons_per_atom": 1.4, "centre_eV": -8.15, "lower_mark_eV": -8.4, "upper_mark_eV": -4.6}, "Sn 5p": {"electrons_per_atom": 2.9, "centre_eV": -3.13, "lower_mark_eV": -5.1, "upper_mark_eV": -1.3}, "As 4s": {"electrons_per_atom": 1.6, "centre_eV": -12.17, "lower_mark_eV": -13.4, "upper_mark_eV": -8.3}, "As 4p": {"electrons_per_atom": 3.7, "centre_eV": -4.43, "lower_mark_eV": -6.0, "upper_mark_eV": -1.3}}, "states_at_the_fermi_level_per_eV_per_atom": 0.98, "mean_states_per_eV_per_atom_in_ranges_from_the_fermi_level": {"−1.5 to 0 eV": 1.07, "−0.3 to 0 eV": 0.97, "0 to 0.3 eV": 0.85, "0 to 1.5 eV": 0.63}, "shares_at_the_fermi_level_percent": {"Rh 4d": 82, "Ba 5d": 5, "As 4p": 4, "Sn 5p": 2, "Sn 5s": 1, "the rest": 5}, "states_at_the_fermi_level_per_eV_per_atom_of_its_element": {"Ba 5d": 0.24, "Rh 4d": 1.34, "Sn 5s": 0.068, "Sn 5p": 0.24, "As 4s": 0.016, "As 4p": 0.43}}, "structure": {"cell": {"a": 6.602, "c": 16.715}, "sites": [["Ba", "6c", 0, 0, 0.3055], ["Rh", "18f", 0.0503, 0.253, 0.1337], ["Sn", "3a", 0, 0, 0], ["As", "3b", 0, 0, 0.5]], "relaxed_in": "r²SCAN", "starting_structure": "a calculated one from the Alexandria database"}, "ground_state": {"method": "r²SCAN", "program": "our DFT code", "energy_above_hull_meV_per_atom": 71, "magnetic_order": "none"}, "notes_on_the_results": {"notes": ["Within 1.5 eV of the Fermi level the density of states, per eV and atom and averaged over about 0.1 eV, is highest (1.54) at −1.15 eV. Within 1.5 eV of the Fermi level it is lowest (0.30) at −0.40 eV."]}, "run_times": {"this_property": ["Our DFT code, r²SCAN single point with density of states, 2 runs (10 atoms, 7×7×7 k-mesh, 12×12×12 k-mesh for the density of states): 20 to 54 s each on 16 vCPUs.", "Of these, the runs added for the analysis of the shells (methods run: r²SCAN) used 5.3 vCPU-minutes.", "Of these, the runs added for the analysis of the Fermi level (methods run: r²SCAN) used 14 vCPU-minutes.", "A calculation may also rest on runs that weren't added for it."]}}